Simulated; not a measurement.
{"formula": "Lu2O3", "space_group": "R-3c", "property": "band gap", "method": {"name": "HSE06, without phonons or spin–orbit coupling, but for the values that name the coupling", "program": "dft"}, "notes": ["The change that spin–orbit coupling makes to the gap is from HSE06 made self-consistent with it."], "caution": "The crystal's structure or ground state is in some doubt; see the notes after the results.", "structure": {"cell": {"a": 5.631, "c": 14.852}, "sites": [["Lu", "12c", 0, 0, 0.1426], ["O", "18e", 0.2946, 0, 0.25]], "relaxed_in": "r²SCAN", "starting_structure": "a calculated one from the Alexandria database"}, "values": {"band_gap_eV": 5.9, "gap_type": "direct", "valence_top_at": "Γ", "conduction_bottom_at": "Γ", "least_direct_gap_eV": 5.9, "band_gap_with_spin_orbit_eV": 5.86, "least_direct_gap_with_spin_orbit_eV": 5.86}, "measured": ["Measured on Lu2O3 (Ia-3): band gap 5.5 eV.", "Measured on Lu2O3 (Ia-3): band gap 5.79 eV (optical spectra).", "Measured on Lu2O3 (cubic, Ia-3): band gap 5.8 eV.", "Measured on Lu2O3 (Ia-3): band gap 5.5 eV (optical edge)."], "ground_state": {"method": "r²SCAN", "program": "dft", "energy_above_hull_meV_per_atom": 44, "band_gap_eV": 4.6, "magnetic_order": "none"}, "notes_on_the_results": {"notes": ["The remaining notes are on the crystal's structure and ground state.", "The crystal lies 44 meV per atom above another structure of this formula, a measured one (COD 1537844) in space group Ia-3."], "on_the_method": {"known_error": "In our tests on crystals other than halides to which it gave 4 to 6 eV, HSE06 missed 14 measured band gaps by 0.4 eV on average, nearly always too narrow, and 28 edges of absorption by as much, either way."}}, "run_times": {"this_property": ["HSE06 single point with band energies (10 atoms, 50 k-points, bands at 2 k-points): 10 s on 16 vCPUs (AMD EPYC).", "r²SCAN+SOC single point with band energies (10 atoms, 50 k-points, with a search for the band edges over many further k-points): 8 s on 16 vCPUs (AMD EPYC).", "HSE06+SOC single point (10 atoms, 50 k-points): 74 s on 16 vCPUs (AMD EPYC).", "Together these used 25 vCPU-minutes."]}}